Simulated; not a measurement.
{"series": "Single impacts of H at 5 eV on bare Si(100), with buckled dimers (p(2×2)), after adding 10.2 Cl per nm², along the normal", "what_changes": "the aim", "about": "These values are gathered from the members' own records, and the series may have further members that aren't given here. A pair of members is compared in the methods that have both. The methods disagree on it if two put it in opposite orders, each by more than any stated margin, and it's otherwise too close to tell if one is within that margin. Signs are counted likewise. A percentage is null where the mean size is within the margin. Agreement between methods doesn't show that they're right.", "quantities": [{"quantity": "the projectile's greatest depth beneath the host's highest atom, in Å", "methods_and_checks": ["Each value is from one trajectory of a neutral atom into a slab at rest, by Born–Oppenheimer dynamics in VASP in the functional that is named. It hasn't been checked against measurements."], "members": [{"member": "a point 0.1 Å from the highest Si atom", "r²SCAN": -1.06}, {"member": "point 1 of an evenly scattered sequence", "note": "Its own record lists a doubt.", "r²SCAN": 8.64}]}, {"quantity": "the greatest kinetic energy of any of the slab's atoms, in eV", "methods_and_checks": ["Each value is from one trajectory of a neutral atom into a slab at rest, by Born–Oppenheimer dynamics in VASP in the functional that is named. It hasn't been checked against measurements."], "members": [{"member": "a point 0.1 Å from the highest Si atom", "r²SCAN": 0.38}, {"member": "point 1 of an evenly scattered sequence", "note": "Its own record lists a doubt.", "r²SCAN": 0.38}]}, {"quantity": "the potential energy at the step with the greatest force on the projectile, in eV", "methods_and_checks": ["Single points in VASP on structures from one r²SCAN trajectory for each member, counted from the slab at rest and the projectile far away. All the methods share those structures, and what an impact leaves is partly chance, so their agreement doesn't make a jump between members a trend. No such energy has been checked against a measurement."], "members": [{"member": "a point 0.1 Å from the highest Si atom", "r²SCAN": 4.74, "r²SCAN+rVV10": 4.72, "PBEsol": 4.57, "RPBE": 4.92}, {"member": "point 1 of an evenly scattered sequence", "note": "Its own record lists a doubt.", "r²SCAN": 3.28, "r²SCAN+rVV10": 3.25, "PBEsol": 3.1, "RPBE": 3.46}], "agreement": {"margin": 0.2, "all methods": {"on_each_member's_sign": {"agree": 2, "disagree": 0}, "on_each_pair's_order": {"agree": 1, "disagree": 0}}, "r²SCAN+rVV10 against r²SCAN": {"on_each_member's_sign": {"agree": 2, "disagree": 0}, "on_each_pair's_order": {"agree": 1, "disagree": 0}, "mean_difference": -0.025, "mean_absolute_difference_as_percent_of_the_mean_size": 0.6, "mean_absolute_difference_in_changes_between_members_as_percent_of_their_mean_size": 0.7}, "PBEsol against r²SCAN": {"on_each_member's_sign": {"agree": 2, "disagree": 0}, "on_each_pair's_order": {"agree": 1, "disagree": 0}, "mean_difference": -0.175, "mean_absolute_difference_as_percent_of_the_mean_size": 4.4, "mean_absolute_difference_in_changes_between_members_as_percent_of_their_mean_size": 0.7}, "RPBE against r²SCAN": {"on_each_member's_sign": {"agree": 2, "disagree": 0}, "on_each_pair's_order": {"agree": 1, "disagree": 0}, "mean_difference": 0.18, "mean_absolute_difference_as_percent_of_the_mean_size": 4.5, "mean_absolute_difference_in_changes_between_members_as_percent_of_their_mean_size": 0.0}}}]}